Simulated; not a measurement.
{"formula": "Ba3Nb4O12", "space_group": "Im-3m", "property": "Bader charges", "method": {"name": "r²SCAN, with Bader's analysis of the density", "program": "our DFT code", "known_error": "In our tests on over 100 crystals, our DFT code's and VASP's mean charges of an element differed by 0.01 e in the median, and by about 0.3 e at most, in perchlorates, where our DFT code's match a calculation with all the electrons."}, "notes": ["A Bader charge is not an oxidation state: in a salt it's usually smaller, and in an alloy it also counts how the atoms share the space.", "Our own script averages the atoms' charges, and gives any maximum of the density on a bond between two like atoms of a non-metal or metalloid to those atoms.", "Electrons between the atoms, as in an electride, count as an atom's unless the density has a maximum there."], "values": {"mean_charges_e": {"Ba": 1.57, "Nb": 2.68, "O": -1.29}, "mean_basin_volumes_Å3": {"Ba": 20.6, "Nb": 9.6, "O": 13.5}}, "structure": {"cell": {"a": 8.104}, "sites": [["Ba", "6b", 0, 0.5, 0.5], ["Nb", "8c", 0.25, 0.25, 0.25], ["O", "24h", 0, 0.2541, 0.2541]], "relaxed_in": "r²SCAN", "starting_structure": "a calculated one from the Alexandria database"}, "ground_state": {"method": "r²SCAN", "program": "our DFT code", "energy_above_hull_meV_per_atom": 11, "magnetic_order": "none"}, "run_times": {"this_property": ["Our DFT code, r²SCAN single point with Bader charges (19 atoms, 7×7×7 k-mesh): 13 s on 4 vCPUs (AMD EPYC)."]}}